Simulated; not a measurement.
{"title": "Co-reactant's ligand exchange, on hydroxylated α-Al₂O₃(0001), with 15.3 bridging OH per nm²: first Zr(NMe₂)₄ binds at O–H and loses NMe₂ as HNMe₂; and in this step H₂O replaces the grafted group's NMe₂ with OH, releasing HNMe₂", "sort": "co-reactant's ligand exchange", "process": "Steps of this sort occur in a co-reactant's half-cycle of atomic layer deposition. These molecules and this surface are one of many combinations that were calculated for comparison, and need not be a working process.", "equation": "O–Zr(NMe₂)₃* + H₂O → O–Zr(NMe₂)₂(OH)* + HNMe₂", "notation": "A star marks what is bound to the surface. The atoms before a grafted atom count the surface's hydrogens that its ligands have taken, and it may be bonded to more. NMe₂ is dimethylamido.", "surface": "hydroxylated α-Al₂O₃(0001), with 15.3 bridging OH per nm², carrying the product of O–H* + Zr(NMe₂)₄ → O–Zr(NMe₂)₃* + HNMe₂. Its Zr atom is bonded to one O and two OH of the face's own", "molecules": ["Zr(NMe₂)₄, tetrakis(dimethylamido)zirconium (TDMAZ)", "H₂O, water", "HNMe₂, dimethylamine"], "series": [{"series": "on several surfaces: first Zr(NMe₂)₄ binds at X–H and loses NMe₂ as HNMe₂; and in this step H₂O replaces the grafted group's NMe₂ with OH, releasing HNMe₂", "what_changes": "the surface", "here": "hydroxylated α-Al₂O₃(0001), with 15.3 bridging OH per nm²"}, {"series": "on hydroxylated α-Al₂O₃(0001), with 15.3 bridging OH per nm²: first M(NMe₂)₄ binds at O–H and loses NMe₂ as HNMe₂; and in this step H₂O replaces the grafted group's NMe₂ with OH, releasing HNMe₂", "what_changes": "the central atom M", "here": "Zr"}, {"series": "on hydroxylated α-Al₂O₃(0001), with 15.3 bridging OH per nm²: first ZrL₄ binds at O–H and loses L as HL; and in this step H₂O replaces the grafted group's L with OH, releasing HL", "what_changes": "the ligand L", "here": "NMe₂"}, {"series": "on hydroxylated α-Al₂O₃(0001), with 15.3 bridging OH per nm²: first a precursor of Zr binds at O–H and loses NMe₂ as HNMe₂; and in this step H₂O replaces the grafted group's NMe₂ with OH, releasing HNMe₂", "what_changes": "the rest of the precursor", "here": "Zr(NMe₂)₄"}], "method": {"slab": "The slab was cut from the bulk crystal, with 4 Al–O₃–Al layers, of which the lowest is held. Each outer Al was replaced by three H. Its back is bare and relaxed. The cell has r²SCAN+rVV10's own lattice constants. For this record DFT relaxed all but the 35 held atoms of the slab's 181 (Al₄₉ZrC₆H₃₈N₃O₈₄), in a periodic cell of 12.58 by 12.58 Å at 120° (1.37 nm²) that is 25 Å high. Any DFT that went into making the slab beforehand, as for its lattice constants, was done in our DFT code, another plane-wave PAW code.", "dft": "Plane-wave PAW DFT in VASP 6.6.1, with a cutoff of 500 eV, the Γ point alone, Gaussian smearing of 0.01 eV and a dipole correction. Each gas is one molecule in a box, at the same cutoff. The PAW datasets are VASP's Al, C_GW_new, H_GW, N_GW_new, O_GW_new and Zr_sv_GW, whose projectors are applied in real space on slabs. Structures were converged on r²SCAN+rVV10's own forces, to 0.03 eV/Å unless a doubt says otherwise, by our optimiser, in which a learned potential only chooses the next point. Each energy is then a single point from a fresh start, with its total moment held at a whole number. Where a closed shell on a slab had orbitals that polarise easily, or a narrow gap, a start with opposed moments was tried too, and a triplet if that won, if the gap was narrow or, in r²SCAN+rVV10, if one atom had filled and empty levels close together. A molecule with a small gap was tried at other total moments. Other methods began from r²SCAN+rVV10's moments, and on a slab kept an open shell's total. The lowest state is given, and that search can miss a lower one. The values in HSE06-D3(BJ), rev-vdW-DF2 and RPBE are such single points on r²SCAN+rVV10's structures, and not those methods' own minima or saddles. RPBE has no dispersion term, so can put a state that dispersion binds, as it does a large adsorbed molecule, far too high. Short launches in RPBE start each run, seed its spins, and print the charges of r²SCAN+rVV10's orbitals, which they then hold still. Their energies and forces, of which VASP can warn, aren't used.", "search": "Paths were searched with the potential PET-MAD (PET-MAD-S 1.6, learned from r²SCAN without spin), with D3(BJ) added. From 12 choices of reacting atoms it relaxed 213 poses with the bonds half made, tried to climb from 32 of them to saddles, and drove the bonds from 20 other starts, and found 27 paths, repeats included. The choices were of these sorts: at the grafted Zr, with the molecule's hydrogen going straight to the NMe₂; at the grafted Zr, with the molecule's proton passed on by an OH bonded to two Al; at the grafted Zr, with the molecule's proton passed on by an OH bonded to two Al and one Zr. A second learned potential made 170 further searches for saddles and relaxed 200 poses of the adsorbed gas. The path that is given began as the second potential's proposal. 10 of the lowest paths were then tried in DFT. The record gives one that runs downhill from the gas if there is one, and otherwise the lowest, preferring those without side reactions. Each saddle has a negative curvature in DFT, and was followed down on both sides. A lower path, or another reaction altogether, may exist. Any barrier between the gas and the path's start wasn't searched for in DFT.", "zero_point_terms": "They are harmonic, from the vibrations of 17 atoms at and around the reacting bonds, with all the others held. Each is for r²SCAN+rVV10's own states, and needn't suit a method whose value is between others. DFT's are from central differences of 0.03 Å, which soften the turning of an X–H, so that a free H₂'s or HF's reads up to about 200i cm⁻¹. "}, "known_errors": ["This sort of step missed our check against measurements. Against 4 measured apparent activation energies, of silanes with silica's OH and of water with Al–CH₃, with zero-point terms added, r²SCAN+rVV10 was off by 0.27 eV on average (31% of their mean size), and too low in 2. On the same structures the error was 0.26 eV (30%) in HSE06-D3(BJ), 0.28 eV (33%) in rev-vdW-DF2, 0.48 eV (56%) in RPBE. Of 5 differences over 0.3 eV between those cases, r²SCAN+rVV10 had the right sign in 3, and was off by 0.45 eV (55%) on average. One reference was measured in supercritical CO₂, and one is our slope through two measured rates. No barrier of a metal precursor, or on a nitride, was checked. As a rough test of energies, one molecule's ligand exchanges in r²SCAN+rVV10 released this share of a whole cycle's measured heat, which includes the film's condensation: 72% for Al₂O₃. These checks, and any counts of repeated searches, are from calculations in our DFT code, another code. On our DFT code's structures for 81 cases, VASP's barriers and energies differed from that code's by a mean 0.016 eV in r²SCAN+rVV10 (1.4% of their mean size), by 0.009 eV or less in HSE06-D3(BJ) and RPBE (under 1%), and by 0.031 eV in rev-vdW-DF2 (3%). In the 38 quickest of 64 cases that were repeated whole, r²SCAN+rVV10's values differed by a median 0.013 eV (1%). But three of those searches ended with another path or site, and had values up to fourfold, or 1.5 eV, apart.", "In 97 random steps of this kind, searched with one potential, a second search with twice the tries found a path more than 0.1 eV lower, or one with no barrier, in 16, where barriers averaged 0.9 eV. Three slower ones hadn't ended, and neither search can find a mechanism that wasn't among its routes.", "In our DFT code, a finer k-mesh moved barriers and reaction energies by under 0.01 eV on average (under 1%), and by 0.17 eV at most.", "Energies are electronic ones, extrapolated to no smearing, with no zero-point, thermal or entropy terms and no spin–orbit coupling. They hold for this slab and coverage, and the slab's size wasn't varied for this case."], "doubts": ["Some of these results are doubtful; see the notes after them."], "reacting_bonds": {"site_and_mechanism": "at the grafted Zr, with the molecule's proton passed on by an OH bonded to two Al and one Zr", "bonds_to_form": ["Zr154–O182", "H183–O121", "H140–N174"], "bonds_to_break": ["O182–H183", "O121–H140"], "bonds_free_to_break_or_stay": ["Zr154–N174"]}, "outcome": "Two saddles were found on the path. The path's largest rise is from intermediate 1 to the products apart.", "values": [{"quantity": "barrier", "definition": "The energy of saddle 2 less that of intermediate 1. It's the path's largest rise from a minimum to a later saddle.", "eV": {"r²SCAN+rVV10": 0.46, "HSE06-D3(BJ)": 0.61, "rev-vdW-DF2": 0.5, "RPBE": 0.66}, "agreement": "The slab's 3 methods with dispersion span 0.15 eV, or 33% of r²SCAN+rVV10's value.", "zero_point_term_to_add_eV": {"r²SCAN+rVV10": -0.06}}, {"quantity": "saddle's energy from the gas", "definition": "The energy of saddle 1 less that of the reactants apart. It's negative where the saddle lies below the gas's level.", "eV": {"r²SCAN+rVV10": -0.43, "HSE06-D3(BJ)": -0.34, "rev-vdW-DF2": -0.37, "RPBE": 0.17}, "agreement": "The slab's 3 methods with dispersion agree on the sign, and span 0.09 eV, or 21% of r²SCAN+rVV10's value. RPBE, without dispersion, has the opposite sign to r²SCAN+rVV10.", "zero_point_term_to_add_eV": {"r²SCAN+rVV10": -0.01}}, {"quantity": "reverse barrier", "definition": "The energy of saddle 1 less that of intermediate 1. It's the largest such rise on the way back from the path's end.", "eV": {"r²SCAN+rVV10": 0.61, "HSE06-D3(BJ)": 0.63, "rev-vdW-DF2": 0.58, "RPBE": 0.69}, "agreement": "The slab's 3 methods with dispersion span 0.05 eV, or 8% of r²SCAN+rVV10's value.", "zero_point_term_to_add_eV": {"r²SCAN+rVV10": -0.17}}, {"quantity": "largest rise", "definition": "Each method's own largest rise from one state to a later one, between the reactants and the products, among the states that it calculated. In r²SCAN+rVV10 it's from intermediate 1 to the products apart.", "eV": {"r²SCAN+rVV10": 0.54, "HSE06-D3(BJ)": 0.61, "rev-vdW-DF2": 0.5, "RPBE": 0.66}, "agreement": "The slab's 3 methods with dispersion span 0.11 eV, or 20% of r²SCAN+rVV10's value.", "zero_point_term_to_add_eV": {"r²SCAN+rVV10": -0.08}}, {"quantity": "adsorption energy", "definition": "The energy of the path's start less that of the reactants apart. It's negative where the gas binds, before it reacts. Only places near the reacting sites were searched.", "eV": {"r²SCAN+rVV10": -0.73, "HSE06-D3(BJ)": -0.68, "rev-vdW-DF2": -0.67, "RPBE": -0.15}, "agreement": "The slab's 3 methods with dispersion agree on the sign, and span 0.06 eV, or 8% of r²SCAN+rVV10's value. RPBE, without dispersion, has the same sign as r²SCAN+rVV10.", "zero_point_term_to_add_eV": {"r²SCAN+rVV10": 0.09}}, {"quantity": "reaction energy", "definition": "The energy of the products apart less that of the reactants apart. It's negative where the step releases energy. The surface after was relaxed from this path's end, and may not be in its lowest form.", "eV": {"r²SCAN+rVV10": -0.49, "HSE06-D3(BJ)": -0.44, "rev-vdW-DF2": -0.47, "RPBE": -0.93}, "agreement": "The slab's 3 methods with dispersion agree on the sign, and span 0.05 eV, or 10% of r²SCAN+rVV10's value. RPBE, without dispersion, has the same sign as r²SCAN+rVV10.", "zero_point_term_to_add_eV": {"r²SCAN+rVV10": 0.07}}, {"quantity": "reaction energy to the lowest product found", "definition": "The same equation's energy, to the lowest product of a separate search over sites and conformers, which a learned potential proposed and DFT relaxed. No path to that product was calculated. This case's series take this value. Its route or site, before it relaxed: at the grafted Zr, with the molecule's proton passed on by an OH bonded to two Al. In it O113 is bonded to H183, Al109 and Al99; Zr154 is bonded to O114, O182, N165, N156, O128 and O121; O182 is bonded to H184 and Zr154; H183 is bonded to O113.", "eV": {"r²SCAN+rVV10": -0.81, "HSE06-D3(BJ)": -0.77, "rev-vdW-DF2": -0.79, "RPBE": -1.23}, "agreement": "The slab's 3 methods with dispersion agree on the sign, and span 0.04 eV, or 5% of r²SCAN+rVV10's value. RPBE, without dispersion, has the same sign as r²SCAN+rVV10."}, {"quantity": "reaction energy before anything leaves", "definition": "The energy of the path's end less that of the reactants apart.", "eV": {"r²SCAN+rVV10": -0.84, "HSE06-D3(BJ)": -0.65, "rev-vdW-DF2": -0.73, "RPBE": -0.28}, "agreement": "The slab's 3 methods with dispersion agree on the sign, and span 0.19 eV, or 23% of r²SCAN+rVV10's value. RPBE, without dispersion, has the same sign as r²SCAN+rVV10.", "zero_point_term_to_add_eV": {"r²SCAN+rVV10": 0.2}}, {"quantity": "desorption energy of what leaves", "definition": "The energy of the products apart less that of the path's end. It includes the surface's relaxation afterwards, and no barrier to it was searched for.", "eV": {"r²SCAN+rVV10": 0.35, "HSE06-D3(BJ)": 0.21, "rev-vdW-DF2": 0.27, "RPBE": -0.66}, "agreement": "The slab's 3 methods with dispersion agree on the sign, and span 0.14 eV, or 40% of r²SCAN+rVV10's value. RPBE, without dispersion, has the opposite sign to r²SCAN+rVV10.", "zero_point_term_to_add_eV": {"r²SCAN+rVV10": -0.12}}], "rate_constants": {"about": "log₁₀ of rates in s⁻¹ over one saddle at one site, by harmonic transition-state theory. Each takes its method's energies, and r²SCAN+rVV10's quantum vibrations of the atoms that the zero-point terms cover, with those under 50 cm⁻¹ raised to that. The spread is that of the methods with dispersion. It isn't the whole error, since tunnelling, other paths, anharmonic motion and the other atoms' entropy are left out. None is given where a barrier is too low for the theory, or from a molecule that the method binds by under 3kT. They haven't been checked against measurements, and aren't rates of growth or etching.", "tables": [{"of": "From intermediate 1 over saddle 2.", "rates": [{"celsius": 100, "log10_per_second": {"r²SCAN+rVV10": 6.5, "HSE06-D3(BJ)": 4.4, "rev-vdW-DF2": 5.9, "RPBE": 3.8}, "spread_in_decades": 2.1}, {"celsius": 200, "log10_per_second": {"r²SCAN+rVV10": 7.6, "HSE06-D3(BJ)": 6.0, "rev-vdW-DF2": 7.1, "RPBE": 5.4}, "spread_in_decades": 1.6}, {"celsius": 300, "log10_per_second": {"r²SCAN+rVV10": 8.3, "HSE06-D3(BJ)": 7.0, "rev-vdW-DF2": 7.9, "RPBE": 6.5}, "spread_in_decades": 1.3}, {"celsius": 400, "log10_per_second": {"r²SCAN+rVV10": 8.8, "HSE06-D3(BJ)": 7.6, "rev-vdW-DF2": 8.5, "RPBE": 7.3}, "spread_in_decades": 1.2}]}, {"of": "Backwards from intermediate 1 over saddle 1. The molecule can desorb instead, so this doesn't rank gases by how readily they react.", "rates": [{"celsius": 100, "log10_per_second": {"r²SCAN+rVV10": 6.5, "HSE06-D3(BJ)": 6.2, "rev-vdW-DF2": 6.8, "RPBE": null}, "spread_in_decades": 0.6}, {"celsius": 200, "log10_per_second": {"r²SCAN+rVV10": 7.8, "HSE06-D3(BJ)": 7.6, "rev-vdW-DF2": 8.1, "RPBE": null}, "spread_in_decades": 0.5}, {"celsius": 300, "log10_per_second": {"r²SCAN+rVV10": 8.7, "HSE06-D3(BJ)": 8.5, "rev-vdW-DF2": 8.9, "RPBE": null}, "spread_in_decades": 0.4}, {"celsius": 400, "log10_per_second": {"r²SCAN+rVV10": 9.3, "HSE06-D3(BJ)": 9.1, "rev-vdW-DF2": 9.5, "RPBE": null}, "spread_in_decades": 0.4}]}]}, "notes": ["Where two minima follow each other on the path, the saddle between them wasn't located. They can differ in conformation or in bonding.", "HSE06-D3(BJ)'s exact exchange is on VASP's coarser grid (PRECFOCK = Fast). "], "states": {"about": "All of these are r²SCAN+rVV10's, unless a key names another method. An atom's number is its place in the cell, and a bonded neighbour is any atom within about 1.3 times the sum of the covalent radii, which at a saddle can be a mere contact. Energies count from the surface before the step, with any arriving gas far away. An imaginary wavenumber is from DFT's curvature along a direction that the optimiser's model gave, so its size is roughly a lower limit. Stiff vibrations are the harmonic ones above 1300 cm⁻¹, of the atoms around the reacting bonds alone. A slab's gap and edges are those of the whole thin slab at its k-points, surface states and underside included, so they aren't the material's own. Where a molecule has no bound empty level, its LUMO is a state of its box. The dipole is the whole cell's, and is positive where its positive end is on top. Bader's charges are from VASP's smooth valence density, in basins that critic2 found, and in tests lay up to 0.23 e from those of our DFT code (about 6% of Si's, and 10% of H's). ", "in_order": [{"state": "the surface before the step", "is": "a minimum", "lengths_Å": {"H140–N174": 2.79, "O121–H140": 0.97, "Zr154–N174": 2.1}, "bonded_neighbours_Å": {"O121": "H140 0.97, Al107 1.89, Al100 1.99, Zr154 2.41", "H140": "O121 0.97", "Zr154": "O114 2.05, O121 2.41, O128 2.42, N165 2.08, N174 2.10, N156 2.16, C175 2.87", "N174": "C173 1.44, C175 1.46, Zr154 2.10"}, "bader_charges_e": {"O121": -1.49, "H140": 0.66, "Zr154": 2.5, "N174": -1.29}, "gap_eV": {"r²SCAN+rVV10": 3.58, "HSE06-D3(BJ)": 4.15}, "band_edges_from_the_vacuum_eV": {"r²SCAN+rVV10": {"highest_filled": -4.54, "lowest_empty": -0.97}, "HSE06-D3(BJ)": {"highest_filled": -5.13, "lowest_empty": -0.98}}, "dipole_e_Å": 0.44}, {"state": "the arriving gas", "is": "a molecule of H₂O", "lengths_Å": {"O182–H183": 0.96}, "stiff_vibrations_per_cm": [1629, 3778, 3882], "bonded_neighbours_Å": {"O182": "H183 0.96, H184 0.96", "H183": "O182 0.96"}, "bader_charges_e": {"O182": -1.25, "H183": 0.62}, "homo_lumo_gap_eV": {"r²SCAN+rVV10": 7.19, "HSE06-D3(BJ)": 7.95}}, {"state": "the path's start", "is": "a minimum", "energy_eV": -0.73, "lengths_Å": {"Zr154–O182": 4.54, "H183–O121": 3.58, "H140–N174": 2.67, "O182–H183": 0.99, "O121–H140": 0.97, "Zr154–N174": 2.12}, "bonded_neighbours_Å": {"O121": "H140 0.97, Al107 1.88, Al100 1.96, Zr154 2.43", "H140": "O121 0.97", "Zr154": "O114 2.06, O128 2.36, O121 2.43, N165 2.10, N174 2.12, N156 2.13", "N174": "C175 1.44, C173 1.45, Zr154 2.12", "O182": "H184 0.96, H183 0.99", "H183": "O182 0.99"}, "bader_charges_e": {"O121": -1.5, "H140": 0.66, "Zr154": 2.51, "N174": -1.29, "O182": -1.32, "H183": 0.67, "sum over the atoms from the gas": -0.02}, "gap_eV": {"r²SCAN+rVV10": 3.72, "HSE06-D3(BJ)": 4.33}, "dipole_e_Å": 0.45}, {"state": "saddle 1", "is": "a saddle", "energy_eV": -0.43, "lengths_Å": {"Zr154–O182": 4.41, "H183–O121": 3.58, "H140–N174": 1.38, "O182–H183": 0.99, "O121–H140": 1.15, "Zr154–N174": 2.26}, "angles_deg": {"H183–O182–Zr154": 41, "N174–Zr154–O182": 81, "O182–H183–O121": 153, "H140–O121–H183": 95, "O121–H140–N174": 149, "Zr154–N174–H140": 72}, "imaginary_wavenumber_per_cm": 759, "bonded_neighbours_Å": {"O121": "H140 1.15, Al107 1.83, Al100 1.94, Zr154 2.35", "H140": "O121 1.15, Zr154 2.26", "Zr154": "O114 1.99, O121 2.35, O128 2.37, N165 2.09, N156 2.11, N174 2.26, H140 2.26", "N174": "C175 1.45, C173 1.46, Zr154 2.26", "O182": "H184 0.96, H183 0.99", "H183": "O182 0.99"}, "bader_charges_e": {"O121": -1.51, "H140": 0.58, "Zr154": 2.51, "N174": -1.3, "O182": -1.33, "H183": 0.67}, "gap_eV": {"r²SCAN+rVV10": 3.66, "HSE06-D3(BJ)": 4.4}, "dipole_e_Å": 0.67}, {"state": "intermediate 1", "is": "a minimum", "energy_eV": -1.04, "lengths_Å": {"Zr154–O182": 4.4, "H183–O121": 3.58, "H140–N174": 1.02, "O182–H183": 1.0, "O121–H140": 2.22, "Zr154–N174": 2.46}, "bonded_neighbours_Å": {"O121": "Al107 1.81, Al100 1.92, Zr154 2.13", "H140": "N174 1.02", "Zr154": "O114 1.98, O121 2.13, O128 2.32, N165 2.11, N156 2.14, N174 2.46", "N174": "H140 1.02, C175 1.47, C173 1.47, Zr154 2.46", "O182": "H184 0.96, H183 1.00", "H183": "O182 1.00"}, "bader_charges_e": {"O121": -1.53, "H140": 0.49, "Zr154": 2.54, "N174": -1.23, "O182": -1.31, "H183": 0.66}, "gap_eV": {"r²SCAN+rVV10": 3.53, "HSE06-D3(BJ)": 4.13}, "dipole_e_Å": 0.77, "other_bonds_since_the_reactants": "Zr154–C175 parted"}, {"state": "intermediate 2", "is": "a minimum", "energy_eV": -0.65, "lengths_Å": {"Zr154–O182": 2.37, "H183–O121": 1.71, "H140–N174": 1.03, "O182–H183": 0.99, "O121–H140": 2.39, "Zr154–N174": 2.5}}, {"state": "saddle 2", "is": "a saddle", "energy_eV": -0.58, "lengths_Å": {"Zr154–O182": 2.26, "H183–O121": 1.2, "H140–N174": 1.02, "O182–H183": 1.2, "O121–H140": 2.5, "Zr154–N174": 2.47}, "angles_deg": {"H183–O182–Zr154": 72, "N174–Zr154–O182": 70, "O182–H183–O121": 161, "H140–O121–H183": 68, "O121–H140–N174": 114, "Zr154–N174–H140": 98}, "imaginary_wavenumber_per_cm": 353, "bonded_neighbours_Å": {"O121": "H183 1.20, Al107 1.84, Al100 1.93, Zr154 2.42", "H140": "N174 1.02", "Zr154": "O114 2.01, O182 2.26, O121 2.42, O128 2.55, N165 2.11, N156 2.12, N174 2.47, H183 2.20", "N174": "H140 1.02, C175 1.47, C173 1.47, Zr154 2.47", "O182": "H184 0.97, H183 1.20, Zr154 2.26", "H183": "O182 1.20, O121 1.20, Zr154 2.20"}, "bader_charges_e": {"O121": -1.52, "H140": 0.47, "Zr154": 2.52, "N174": -1.21, "O182": -1.3, "H183": 0.62}, "gap_eV": {"r²SCAN+rVV10": 3.4, "HSE06-D3(BJ)": 3.97}, "dipole_e_Å": 0.54}, {"state": "the path's end", "is": "a minimum", "energy_eV": -0.84, "lengths_Å": {"Zr154–O182": 2.04, "H183–O121": 0.98, "H140–N174": 1.02, "O182–H183": 1.73, "O121–H140": 2.43, "Zr154–N174": 2.53}, "bonded_neighbours_Å": {"O121": "H183 0.98, Al107 1.83, Al100 1.93", "H140": "N174 1.02", "Zr154": "O114 1.99, O182 2.04, N156 2.10, N165 2.15, N174 2.53", "N174": "H140 1.02, C175 1.47, C173 1.47, Zr154 2.53", "O182": "H184 0.97, Zr154 2.04", "H183": "O121 0.98"}, "bader_charges_e": {"O121": -1.51, "H140": 0.47, "Zr154": 2.51, "N174": -1.2, "O182": -1.3, "H183": 0.65}, "gap_eV": {"r²SCAN+rVV10": 3.65, "HSE06-D3(BJ)": 4.22}, "dipole_e_Å": 0.64, "other_bonds_since_the_reactants": "O121–Zr154 and O128–Zr154 parted"}, {"state": "the surface after the step", "is": "a minimum", "lengths_Å": {"Zr154–O182": 1.97, "H183–O121": 0.96, "O182–H183": 2.78}, "stiff_vibrations_per_cm": [3654, 3797], "bonded_neighbours_Å": {"O121": "H183 0.96, Al107 1.82, Al100 1.91", "Zr154": "O182 1.97, O114 2.07, O129 2.33, O122 2.50, N156 2.08, N165 2.17", "O182": "H184 0.97, Zr154 1.97", "H183": "O121 0.96"}, "bader_charges_e": {"O121": -1.48, "Zr154": 2.56, "O182": -1.31, "H183": 0.65}, "gap_eV": {"r²SCAN+rVV10": 3.83, "HSE06-D3(BJ)": 4.42}, "band_edges_from_the_vacuum_eV": {"r²SCAN+rVV10": {"highest_filled": -4.84, "lowest_empty": -1.01}, "HSE06-D3(BJ)": {"highest_filled": -5.47, "lowest_empty": -1.05}}, "dipole_e_Å": 0.33, "other_bonds_since_the_reactants": "O122–Zr154 and O129–Zr154 formed, and O121–Zr154 and O128–Zr154 parted"}, {"state": "the leaving gas", "is": "a molecule of C₂H₇N", "lengths_Å": {"H140–N174": 1.01}, "bonded_neighbours_Å": {"H140": "N174 1.01", "N174": "H140 1.01, C173 1.45, C175 1.45"}, "bader_charges_e": {"H140": 0.4, "N174": -1.14}, "homo_lumo_gap_eV": {"r²SCAN+rVV10": 5.13, "HSE06-D3(BJ)": 5.61}}]}, "structures": {"about": "Positions in Å of the reacting groups and the atoms that hold them, with the vacuum along +z. The slab is periodic in its plane, so two bonded atoms may be printed a cell apart. The minima and saddles are r²SCAN+rVV10's.", "the path's start": "Al100 1.80 5.26 11.32; Al107 -0.88 4.67 11.71; O114 1.61 6.63 12.63; O121 0.70 4.34 12.66; O128 3.24 4.64 12.66; H140 1.06 3.45 12.76; Zr154 1.90 5.57 14.37; N156 3.81 6.20 15.10; N165 0.78 6.80 15.66; C173 0.09 3.36 15.52; N174 1.48 3.76 15.38; C175 2.34 2.73 15.90; H176 -0.58 4.16 15.17; H177 -0.14 2.44 14.95; H178 -0.17 3.15 16.57; H179 3.40 2.98 15.75; H180 2.20 2.57 16.98; H181 2.16 1.74 15.43; O182 -2.48 6.65 14.88; H183 -1.84 6.37 14.18; H184 -2.00 6.63 15.71", "saddle 1": "Al100 1.79 5.21 11.34; Al107 -0.88 4.68 11.73; O114 1.61 6.66 12.64; O121 0.66 4.34 12.67; O128 3.21 4.64 12.68; H140 0.82 3.68 13.59; Zr154 1.77 5.60 14.31; N156 3.58 5.87 15.37; N165 0.73 6.85 15.62; C173 -0.36 3.43 15.47; N174 0.99 3.58 14.96; C175 1.86 2.58 15.55; H176 -1.01 4.24 15.11; H177 -0.80 2.46 15.18; H178 -0.39 3.48 16.57; H179 2.89 2.71 15.20; H180 1.88 2.65 16.65; H181 1.53 1.55 15.30; O182 -2.47 6.65 14.90; H183 -1.86 6.39 14.16; H184 -1.92 6.69 15.69", "saddle 2": "Al100 1.77 5.20 11.40; Al107 -0.89 4.68 11.69; O114 1.61 6.64 12.66; O121 0.62 4.27 12.65; O128 3.18 4.65 12.71; H140 1.76 2.86 14.36; Zr154 1.56 5.65 14.41; N156 3.21 6.16 15.63; N165 0.44 7.10 15.46; C173 1.20 2.84 16.34; N174 2.00 3.36 15.22; C175 3.42 3.11 15.50; H176 0.14 2.87 16.08; H177 1.49 1.82 16.59; H178 1.36 3.47 17.22; H179 4.03 3.57 14.72; H180 3.69 3.57 16.45; H181 3.64 2.04 15.56; O182 -0.40 4.58 14.77; H183 0.02 4.25 13.69; H184 -1.05 5.25 14.50", "the path's end": "Al100 1.79 5.20 11.41; Al107 -0.92 4.67 11.67; O114 1.60 6.66 12.63; O121 0.61 4.19 12.55; O128 3.19 4.67 12.65; H140 2.15 3.51 14.30; Zr154 1.73 6.29 14.58; N156 3.41 6.73 15.76; N165 0.68 8.04 15.23; C173 1.44 3.19 16.18; N174 2.30 3.92 15.23; C175 3.71 3.70 15.56; H176 0.40 3.27 15.87; H177 1.73 2.14 16.26; H178 1.54 3.65 17.17; H179 4.34 4.23 14.85; H180 3.91 4.10 16.56; H181 3.97 2.63 15.56; O182 -0.03 5.30 14.92; H183 0.45 4.44 13.49; H184 -0.75 5.70 14.40"}, "notes_on_the_results": {"doubts": ["Another proposed path, which might be lower, came to nothing in DFT. It reacted in another way first.", "The barrier counts from intermediate 1, in which a bond has already changed, and which lies 0.30 eV below the whole adsorbed gas."]}, "run_times": ["search for the lowest product with the learned potential PET-MAD and D3(BJ), 2 runs (184 to 191 atoms): 982 to 1,106 s each on 16 vCPUs (AMD EPYC).", "first guesses at the step's saddles with the learned potential PET-MAD and D3(BJ), 2 runs (184 to 191 atoms): 784 to 1,203 s each on 16 vCPUs (AMD EPYC).", "relaxations with a learned potential, and not DFT, 3 runs (174 to 184 atoms): 26 to 59 s each on one shared H100.", "checks of the proposed structures with the learned potential PET-MAD and D3(BJ), 3 runs (184 to 191 atoms): 90 to 531 s each on 8 vCPUs (AMD EPYC, Intel Xeon).", "r²SCAN+rVV10 relaxation in VASP, with the learned potential PET-MAD choosing the steps, 16 runs (154 to 184 atoms): 231 to 2,409 s each on 32 vCPUs (AMD EPYC, Intel Xeon).", "r²SCAN+rVV10 single point in VASP, after a rough start in RPBE, 22 runs (154 to 184 atoms): 377 to 1,313 s each on 32 vCPUs (AMD EPYC, Intel Xeon).", "r²SCAN+rVV10 relaxation of a molecule in VASP, with the learned potential PET-MAD choosing the steps, 6 runs (3 to 37 atoms): 92 to 2,832 s each on 8 vCPUs (AMD EPYC, Intel Xeon).", "r²SCAN+rVV10 single point of a molecule in VASP, after a rough start in RPBE, 4 runs (3 to 37 atoms): 86 to 301 s each on 8 vCPUs (AMD EPYC, Intel Xeon).", "relaxations with the learned potential PET-MAD and D3(BJ), 2 runs (174 to 181 atoms): 211 to 358 s each on 16 vCPUs (AMD EPYC).", "search for the step's paths with the learned potential PET-MAD and D3(BJ) (184 atoms): 13,462 s on 16 vCPUs (AMD EPYC).", "searches for saddles and their ends with a learned potential, and not DFT, 3 runs (184 atoms): 29 to 588 s each on one shared H100.", "turning groups about their bonds, with no energies: 4 s on 4 vCPUs (Intel Xeon).", "r²SCAN+rVV10 search for saddles and their ends in VASP, with the learned potential PET-MAD choosing the steps (184 atoms): 34,250 s on 32 vCPUs (Intel Xeon).", "rev-vdW-DF2 single point in VASP, after a rough start in RPBE, 8 runs (174 to 184 atoms): 662 to 941 s each on 16 vCPUs (AMD EPYC, Intel Xeon).", "RPBE single point in VASP, after a rough start in RPBE, 8 runs (174 to 184 atoms): 514 to 722 s each on 16 vCPUs (AMD EPYC, Intel Xeon).", "HSE06-D3(BJ) single point in VASP, after a rough start in RPBE, 8 runs (174 to 184 atoms): 861 to 5,024 s each on 32 vCPUs (AMD EPYC, Intel Xeon).", "rev-vdW-DF2 single point of a molecule in VASP, after a rough start in RPBE, 2 runs (3 to 10 atoms): 31 to 44 s each on 8 vCPUs (AMD EPYC, Intel Xeon).", "RPBE single point of a molecule in VASP, after a rough start in RPBE, 2 runs (3 to 10 atoms): 17 to 24 s each on 8 vCPUs (AMD EPYC, Intel Xeon).", "HSE06-D3(BJ) single point of a molecule in VASP, after a rough start in RPBE, 2 runs (3 to 10 atoms): 25 to 53 s each on 8 vCPUs (AMD EPYC).", "r²SCAN+rVV10 force constants by finite differences in VASP, 7 runs (174 to 184 atoms): 3,679 to 17,050 s each on 32 vCPUs (AMD EPYC, Intel Xeon).", "r²SCAN+rVV10 force constants by finite differences in VASP, 2 runs (3 to 10 atoms): 363 to 2,309 s each on 8 vCPUs (AMD EPYC)."]}